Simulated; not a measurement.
{"formula": "InGaBr2", "space_group": "P2_1/m", "property": "effective masses", "method": {"name": "r²SCAN+rVV10 without spin–orbit coupling or phonons, as the bare bands' conductivity masses, averaged over each edge's carriers at 300 K", "program": "The DFT code and BoltzTraP2 26.3.1", "known_error": "In our tests against HSE06 with spin–orbit coupling, r²SCAN's mean masses were 8% off for the electrons of 12 semiconductors and 13% off for the holes of nine, which were mostly too light."}, "notes": ["The layers lie in the ab plane.", "By the lengths of its bonds it only just counts as layered, so the mass within its layers needn't be that of separate sheets.", "A carrier's mass is the harmonic mean over directions.", "The distance to the next band is the least at one k-point, among the states within 0.1 eV of the edge.", "Coordinates of k are in the reciprocal axes of the conventional cell.", "The remaining notes are on the crystal's structure and ground state.", "The gap of a halide in r²SCAN+rVV10 is typically 25 to 35% too narrow, by our tests."], "values": {"electron_mass_mₑ": 0.26, "electron_masses_by_direction_mₑ": {"along b": 0.17, "along c": 0.29, "normal to the bc plane": 0.43}, "electron_mass_within_layers_mₑ": 0.24, "electron_density_of_states_mass_mₑ": 0.42, "effective_density_of_conduction_states_at_300_K_per_cm3": 6.9e+18, "conduction_bottom_at": "near k = (0.5, 0.33, 0)", "distance_to_the_next_conduction_band_eV": 1.2, "hole_mass_mₑ": 0.33, "hole_masses_by_direction_mₑ": {"along b": 0.18, "at 8° from c": 0.41, "at 8° from the normal to the bc plane": 0.81}, "hole_mass_within_layers_mₑ": 0.3, "hole_density_of_states_mass_mₑ": 0.59, "effective_density_of_valence_states_at_300_K_per_cm3": 1.1e+19, "valence_top_at": "near k = (0.25, 0, −0.11)", "distance_to_the_next_valence_band_eV": 0.99}, "structure": {"cell": {"a": 6.343, "b": 4.336, "c": 8.99, "beta": 111.13}, "sites": [["In", "2e", 0.1853, 0.25, 0.2964], ["Ga", "2e", 0.2346, 0.25, 0.801], ["Br", "2e", 0.6985, 0.25, 0.4176], ["Br", "2e", 0.6967, 0.25, 0.9308]], "relaxed_in": "r²SCAN+rVV10", "starting_structure": "a calculated one from the Alexandria database"}, "ground_state": {"method": "r²SCAN+rVV10", "program": "dft", "energy_above_hull_meV_per_atom": 73, "magnetic_order": "none"}, "run_times": {"this_property": ["r²SCAN+rVV10 single point with band energies, 2 runs (8 atoms, 36 k-points): 7 s (bands at 2 k-points) and 23 s (bands at 72 k-points) on 4 vCPUs (Intel Xeon).", "r²SCAN+rVV10 single point with band energies, 4 runs (8 atoms, 36 k-points): from 9 s (bands at 241 k-points) to 12 s (bands at 279 k-points) on 16 vCPUs (Intel Xeon), summing to 40 s.", "BoltzTraP2, band interpolation and Boltzmann transport (8 atoms, 2 bands, 552 irreducible k-points): 5 s on 4 vCPUs (Intel Xeon).", "Together these used 13 vCPU-minutes."]}}